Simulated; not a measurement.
{"formula": "LaIrPF", "space_group": "P4/nmm", "property": "plasma frequency and Fermi velocity", "method": {"name": "r²SCAN", "program": "The DFT code and BoltzTraP2 26.3.1", "known_error": "In our tests on 28 metals, its plasma frequencies missed the measured ones by 13% in the median and were mostly too high, most of all in the magnets Fe and FeSn, at 1.7 and 2.6 times the measured."}, "notes": ["BoltzTraP2 interpolated the bands from 2400 irreducible k-points. The sums over the Fermi surface are at 300 K, without spin–orbit coupling. The plasma frequency is Drude's, unscreened. All electrons are taken to have one mean free path λ, which isn't calculated. Correlations that make electrons heavier are left out."], "caution": "Some of these results are doubtful; see the notes after them.", "structure": {"origin_choice": 2, "cell": {"a": 3.949, "c": 8.708}, "sites": [["La", "2c", 0.25, 0.25, 0.3098], ["Ir", "2a", 0.75, 0.25, 0], ["P", "2c", 0.25, 0.25, 0.8458], ["F", "2b", 0.75, 0.25, 0.5]], "relaxed_in": "r²SCAN", "starting_structure": "a calculated one from the Alexandria database"}, "values": {"plasma_frequency_eV": 0.77, "rms_fermi_velocity_1e5_m_per_s": 2.27, "resistivity_times_mean_free_path_1e-16_ohm_m2": 203, "lowest_plasma_frequency_eV": 0.6, "highest_plasma_frequency_eV": 0.85, "resistivity_times_mean_free_path_along_best_axis_1e-16_ohm_m2": 169, "resistivity_times_mean_free_path_along_worst_axis_1e-16_ohm_m2": 341}, "ground_state": {"method": "r²SCAN", "program": "dft", "energy_above_hull_meV_per_atom": 32, "magnetic_order": "none"}, "notes_on_the_results": {"notes": ["The plasma frequency is 0.85 eV in the ab plane and 0.60 along c, with a root mean square of 0.77. On their own k-mesh, these sums have 0.075 states per eV and atom at the Fermi level.", "The resistivity times λ is 169 × 10⁻¹⁶ Ω m² in the ab plane and 341 along c, with a harmonic mean of 203.", "In this method it has few carriers, whose number rests on a slight overlap of the bands, so these figures are only rough.", "The remaining notes are on the crystal's structure and ground state.", "The ground state's bands, in r²SCAN, touch or overlap only slightly, and that functional can close a real gap."]}, "run_times": {"this_property": ["r²SCAN single point with band energies, 2 runs (8 atoms, 294 k-points): 14 s (bands at 72 k-points) and 19 s (bands at 147 k-points) on 4 vCPUs (Intel Xeon).", "r²SCAN single point with band energies, 7 runs (8 atoms, 294 k-points): from 8 s (bands at 320 k-points) to 24 s (bands at 2,400 k-points) on 16 vCPUs (AMD EPYC), summing to 86 s.", "BoltzTraP2, band interpolation and Boltzmann transport, 5 runs (8 atoms, 4 bands): from 3 s (72 irreducible k-points) to 48 s (2,400 irreducible k-points) on 4 vCPUs (AMD EPYC), summing to 67 s.", "Together these used 30 vCPU-minutes."]}}